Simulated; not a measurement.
{"film": "amorphous Zn₂SiO₄", "guest": "Ga", "method": "Plane-wave PAW DFT in our DFT code, at Γ, in fixed periodic cells with one added atom of the guest. Many starts were proposed by a learned potential, and r²SCAN found every structure here, with a cutoff of 330 eV, coarse grids and a held total spin. Energies are single points at those structures, with a free spin and the program's search for lower electronic states, in r²SCAN, r²SCAN+rVV10 and PBEsol at 570 eV, and in HSE06 and DD-PBE0 at 510 eV. (The cutoffs are smooth, and the program's warnings quote their upper ends, 10% higher.) Another method may prefer another site, spin or path than r²SCAN's. DD-PBE0 is PBE0 with 1/ε∞ of exact exchange, here 0.32. A full shell with a wide gap was tested for a magnetic state only in r²SCAN. There is no spin–orbit coupling, and no thermal or zero-point term. A cell's highest filled and lowest empty Kohn–Sham levels are given where they lie at the guest, shifted for its images, which can put them outside the gap.", "cells": "The film is modelled by 5 periodic cells, with no surface, which were chosen from 8 for a low energy and a wide gap. They were quenched from the melt, with springs to keep hot anions from pairing: 5 by the learned potential NEP89, under 1 GPa, at a median of about 8 K/ps. The learned potential PET-MAD-S 1.6 then annealed each briefly and kept whichever of 320 or more local disturbances lowered it, and r²SCAN+rVV10 relaxed it to zero stress. This record uses 2 of them.", "check_against_measurements": "We found no measured energy of solution or charge level to check these against. Ten ions' bonds in silica, two silicate glasses and As₂Se₃ were a mean of 3.7% from those in X-ray absorption, and mostly too long, which missed our mark of 3%. The measured ions have compensating charges nearby, which these lack, and six are in a glass of another composition.", "known_errors": "Cells scatter by a median 0.14 eV, and in 10 trials another seed's first search moved the stablest energy by a mean of 0.15 eV (each about 6% of a typical one), and at worst by 0.65 eV. In cells four times as large, 9 energies at charge +1 moved by a mean of 0.02 eV (about 1%), 16 at +2 by 0.10 eV (2%), and 10 at higher charges by 0.25 eV (5%), and at worst by 0.53 eV. About a tenth of charged sites have a potential that is centred away from the guest, and can be further off. VASP's r²SCAN, at the same structures, differed from 21 energies of solution by a mean of 0.04 eV (1.5%). A search twice as hard found a site over 0.1 eV lower for 16 of 81 charges, and ended that much higher for 3. Real films have rarer and deeper sites, and other defects, than a few small cells do, and their density may differ.", "film_alone": {"atoms_in_a_cell": {"O": 64, "Si": 16, "Zn": 32}, "density_g_per_cm3": 4.56, "r²SCAN_permittivity_at_Γ_as_a_median_of_three_cells": {"static": 9.92, "optical": 3.15}, "gap_at_Γ_eV": {"r²SCAN": 2.85, "r²SCAN+rVV10": 2.79, "PBEsol": 2.27, "HSE06": 4.15, "DD-PBE0": 5.62}}, "definitions": "An energy of solution is that of moving one atom from its own crystal (orthorhombic (α) Ga, relaxed in each semilocal method on a dense mesh), or from the vacuum, to the lowest site found in a cell. Any electrons go to or from the middle of that method's gap. A real contact sets another Fermi level, and each eV higher adds the charge × 1 eV, so a negative energy needn't mean that the metal dissolves. A charge is the whole cell's, and needn't be the guest's oxidation state. Its images are corrected by Kumagai and Oba's scheme. Charges from 0 to +3 were tried. A learned potential relaxed over 100 starts in a cell, in its voids and its bonds, and at each charge r²SCAN relaxed the lowest few and some others. In cell 1 r²SCAN also started from low sites found there for Ni, W and Mo. In cell 2 r²SCAN also started from low sites found there for Pt, Co, Ir and Al. The guest replaces no atom, so a slow reaction with the film could end lower. A charge has values only if r²SCAN leaves no loose electron, hole or spin in the film in at least half of the cells, though the film's own bonds may take up or give a pair of electrons. A level under 0 or over the gap lies in a band. Two of the film's atoms count as bonded up to 0.33 Å over their covalent radii's sum, unless both are Si, Ge, B or P and they share two or more N, O or C neighbours. A bond is listed as broken or made only if their distance also changes by over 0.5 Å, and a metal's contacts with metals, Si or Ge aren't listed.", "references'_moments_μB": {"the_free_atom": 1.0}, "methods_agree_on": {"the_sign_from_its_crystal": true, "the_sign_from_the_free_atom": true}, "doubts": ["Some of these results are doubtful; see the notes after them."], "notes_on_the_results": {"doubts": ["At charge +1 in cell 2, in r²SCAN, r²SCAN+rVV10, PBEsol, HSE06 and DD-PBE0, an electron lies in the film, away from the guest.", "At charge +1 in cell 2, the program questions the state or energy in HSE06 and DD-PBE0 (gap_may_close).", "At charge +1, the cells' sites rank quite differently in DD-PBE0 than in r²SCAN, so the mean there is probably too high, and its levels unsure."]}, "run_times": ["the guest's starting places, by geometry alone, 2 runs: 12 to 15 s each on 4 vCPUs (Intel Xeon).", "relaxations with a learned potential, and not DFT, 16 runs (113 atoms): 6 to 24 s each on one shared H100.", "relaxations at each charge, in r²SCAN at the searches' cutoff, in our DFT code, 2 runs (113 atoms): 1,914 to 2,103 s each on 8 vCPUs (Intel Xeon).", "relaxations at each charge, in r²SCAN at the searches' cutoff, in our DFT code, 6 runs (113 atoms): 28 to 294 s each on 4 vCPUs (AMD EPYC 9755).", "relaxations of the film with the guest taken out, in r²SCAN at the searches' cutoff, in our DFT code, 5 runs (112 atoms): 205 to 402 s each on 4 vCPUs (AMD EPYC 9755).", "single points in r²SCAN, with the search for lower states, in our DFT code, 5 runs (112 atoms): 59 to 130 s each on 8 vCPUs (AMD EPYC 9755).", "single points in r²SCAN, then r²SCAN+rVV10, then PBEsol, with the search for lower states, in our DFT code, 6 runs (112 to 113 atoms): 65 to 121 s each on 8 vCPUs (AMD EPYC, AMD EPYC 9755).", "single points in HSE06, then DD-PBE0, with the search for lower states, in our DFT code, 2 runs (112 atoms): 13 to 15 s each on one H200.", "single points in HSE06, then DD-PBE0, with the search for lower states, in our DFT code, 4 runs (113 atoms): 16 to 23 s each on one H100.", "the free atom in r²SCAN, in our DFT code (1 atoms): 166 s on 8 vCPUs (AMD EPYC).", "the free atom in r²SCAN+rVV10, in our DFT code (1 atoms): 173 s on 8 vCPUs (AMD EPYC).", "the free atom in PBEsol, in our DFT code (1 atoms): 154 s on 8 vCPUs (AMD EPYC).", "the free atom in HSE06, in our DFT code (1 atoms): 164 s on 8 vCPUs (AMD EPYC).", "the free atom in DD-PBE0, in our DFT code (1 atoms): 497 s on 8 vCPUs (Intel Xeon).", "the guest's own crystal, relaxed in r²SCAN, in our DFT code (4 atoms): 36 s on 8 vCPUs (AMD EPYC).", "the guest's own crystal, relaxed in r²SCAN+rVV10, in our DFT code (4 atoms): 31 s on 8 vCPUs (AMD EPYC).", "the guest's own crystal, relaxed in PBEsol, in our DFT code (4 atoms): 22 s on 8 vCPUs (AMD EPYC)."]}